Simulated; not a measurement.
{"material": "amorphous SiO₂/largely crystalline HfO₂ with an oxide layer of 50% Ba and 50% Sr", "family": "dipole layers between amorphous silica and largely crystalline hafnia", "design": {"dopant": "Ba", "codopant": "Sr", "share": 50}, "added_cations_1e14_per_cm2": {"Ba": 3.63, "Sr": 3.63}, "method": "Learned potentials made this structure. NEP89 quenched the two films, and PET-MAD relaxed them, and then, with every mass set to 25 u, melted the middle of the stack at 5000 K, held it at 3200 K for 4.5 ps, cooled it to 1400 K in 9 ps and then to 100 K, and relaxed it. r²SCAN at 500 eV (PAW, Γ point, dipole correction) then relaxed it for up to 12 steps, towards 0.12 eV/Å. Atoms tagged 0 stayed where the potentials put them, and those tagged 2 moved as one body. The undoped stacks' and crystalline oxides' values were calculated beforehand in the DFT code, with the same PAW files. A threshold shift is the vacuum step of a blank, which is the same stack with a layer of HfO₂, less this stack's.", "check_against_measurements": "This method missed its check: for six elements, differences between mean shifts were 0.32 V off, where 0.25 was allowed and predicting no change gives 0.44. That supports a large change's direction, and not its size. The other quantities are unchecked. No measured shift was compared for Ba. Measured with Sr alone, in other stacks: the most negative of five caps of unknown dose (Kirsch et al., Applied Physics Letters, 2008), whose shifts were 0.25 to 0.6 V in size (Sivasubramani et al., VLSI Symposium 2007).", "limits": "There is no silicon channel, gate metal or fixed charge, and the layer was put at the interface by hand. The potentials have no explicit long-range electrostatics. PET-MAD's energies favour large dipoles more than r²SCAN's do, so it probably exaggerates differences between layers. The slab's free faces can set its gap. The melt's height is fixed by an assumed volume for each oxide, which the added thickness mostly repeats.", "note": "This is one small glass. Its step scatters from glass to glass by 0.6 to 1.2 V, depending on the layer, so only the mean of many is a prediction. A state's shares are as the DFT code divides it among the atoms, and another division would give other shares.", "zero_of_the_shifts": "The blank only adds HfO₂ to HfO₂, which should shift nothing, yet its vacuum step lies 0.26 ± 0.05 V from that of the stack with no layer, for an unknown cause. So the zero of these shifts is unsure by about that much, and those from the blank were mostly more negative than the measured ones.", "threshold_shift_of_all_cells_V": {"mean": -1.174, "standard_error": 0.09, "cells": 127, "mean_from_the_stack_with_no_layer": -0.912}, "r2SCAN": {"vacuum_step_hafnia_less_silica_eV": -1.002, "slab_gap_eV": 3.971, "highest_filled_state_shares": {"Si": 0.02, "O": 0.96, "Hf": 0.0, "Ba": 0.01, "Sr": 0.01}, "lowest_empty_state_shares": {"Si": 0.01, "O": 0.54, "Hf": 0.1, "Ba": 0.22, "Sr": 0.12}, "threshold_shift_V": -0.538, "largest_force_left_eV_per_angstrom": 0.093, "dopants": {"Ba": {"effective_coordination_number": 5.36, "oxygen_bond_angstrom": 2.75, "share_of_its_oxygens_on_Si": 0.58, "share_of_its_oxygens_on_Hf": 0.53}, "Sr": {"effective_coordination_number": 5.62, "oxygen_bond_angstrom": 2.577, "share_of_its_oxygens_on_Si": 0.48, "share_of_its_oxygens_on_Hf": 0.52}}, "Si_O_Si_bridges": 44, "oxygens_on_one_Si": 9, "O_O_bonds": 0}, "structure_from_the_learned_potentials": {"cell_angstrom": [10.5, 10.5, 30.0], "elements": "Si O Si O O O O Si Si Si O Si Si O O O O O Si O O O Si Si O O Si O O Si Si O Si O O O O O Si O O Si O O O O O Si Si O O O O Si Si O O O O O O Si Si O O O O Si O Si O O O Hf Hf O Hf Hf O Hf Hf O O O O O O O O O Hf Hf Hf O O O O O O O Hf Hf Hf Hf O O O O Hf O O O Hf O O Hf O O O O O Hf O O O O O Hf O O O O Hf O Hf Hf Hf Hf O O O O O Hf O Ba O Sr O O Ba Ba O O Ba Sr O Sr O Sr", "tags": "1111100100001101100111010101011000010011100001010010110000011100101110112221112112112111112221111212111212121111121222121121221211121111121112211111111111111111", "positions_angstrom": [[6.282, 7.081, 9.64], [0.544, 10.31, 12.499], [1.674, 4.45, 10.81], [5.307, 9.921, 11.951], [7.336, 0.393, 10.132], [4.228, 0.771, 6.165], [3.615, 0.023, 8.52], [10.26, 6.768, 10.254], [8.544, 1.323, 6.281], [1.654, 8.799, 6.786], [7.317, 7.693, 6.262], [6.32, 3.353, 6.317], [8.27, 5.518, 13.617], [7.633, 3.939, 9.783], [10.498, 6.438, 8.706], [6.42, 6.19, 10.964], [8.759, 6.359, 10.552], [3.289, 8.769, 6.616], [4.272, 9.977, 7.135], [6.571, 8.594, 10.004], [3.886, 7.942, 13.228], [7.832, 9.314, 12.257], [1.027, 1.058, 5.997], [6.188, 3.265, 9.335], [3.034, 5.487, 8.182], [5.639, 2.298, 10.532], [7.544, 6.204, 6.905], [0.247, 8.274, 10.786], [8.376, 9.32, 8.146], [5.965, 2.668, 12.137], [7.664, 5.055, 11.03], [3.107, 3.1, 7.291], [0.102, 6.146, 7.127], [7.594, 2.522, 5.733], [7.888, 10.376, 5.865], [7.025, 1.731, 12.901], [9.104, 5.886, 6.598], [1.35, 9.315, 8.327], [4.739, 9.292, 13.426], [9.81, 0.125, 10.032], [0.793, 5.82, 11.109], [2.081, 4.222, 7.827], [1.308, 1.248, 7.602], [0.946, 4.78, 6.819], [2.177, 1.953, 5.218], [3.942, 10.455, 14.229], [8.712, 1.345, 7.926], [6.718, 9.743, 11.131], [7.343, 9.203, 6.866], [6.665, 4.953, 6.325], [6.471, 4.202, 12.0], [1.139, 9.95, 5.738], [4.621, 2.83, 13.039], [4.018, 5.56, 9.427], [8.544, 0.18, 9.05], [5.803, 9.532, 7.257], [6.145, 2.661, 7.796], [0.892, 7.412, 6.477], [7.179, 6.339, 8.484], [8.768, 4.73, 12.281], [1.464, 3.827, 9.297], [0.432, 9.923, 10.961], [2.012, 0.276, 8.714], [4.918, 3.121, 5.48], [3.218, 5.164, 10.822], [10.025, 1.533, 5.636], [1.76, 0.289, 10.32], [7.643, 8.54, 13.697], [5.143, 4.472, 9.201], [3.613, 2.255, 5.991], [4.673, 7.029, 9.348], [6.155, 8.99, 14.29], [2.09, 9.642, 22.933], [9.096, 7.97, 24.063], [0.357, 5.534, 22.455], [5.394, 4.462, 18.657], [9.086, 2.638, 21.828], [8.952, 2.054, 17.771], [9.106, 4.544, 22.96], [3.857, 3.108, 18.614], [5.5, 7.954, 20.36], [7.347, 6.725, 24.191], [7.434, 6.249, 20.522], [7.278, 1.092, 21.645], [5.594, 1.578, 23.637], [3.814, 6.471, 20.457], [9.281, 6.871, 18.552], [5.537, 9.804, 19.217], [9.604, 5.77, 14.516], [3.904, 3.534, 16.576], [3.837, 0.243, 23.47], [7.338, 0.242, 23.482], [5.594, 7.979, 24.056], [2.408, 2.054, 19.831], [3.862, 3.699, 21.315], [1.605, 2.401, 14.939], [0.156, 1.054, 17.819], [3.849, 9.165, 24.773], [2.049, 9.885, 19.148], [9.097, 1.574, 23.653], [0.242, 0.196, 19.697], [2.058, 4.023, 15.918], [3.815, 0.351, 19.73], [3.857, 5.537, 22.453], [1.871, 7.205, 18.384], [2.096, 1.578, 23.635], [7.319, 8.884, 20.736], [2.085, 7.072, 22.256], [7.088, 5.44, 18.692], [3.836, 1.113, 21.686], [9.023, 1.724, 19.873], [5.931, 7.223, 18.544], [2.116, 2.652, 21.806], [5.607, 4.551, 22.95], [2.664, 5.542, 14.876], [0.336, 0.24, 23.48], [5.587, 7.071, 22.251], [3.846, 6.723, 24.194], [2.248, 4.449, 18.252], [0.342, 9.16, 24.782], [5.428, 1.903, 19.865], [7.223, 0.276, 19.739], [7.336, 9.163, 24.782], [0.454, 6.141, 20.493], [2.106, 4.548, 22.952], [0.347, 6.72, 24.2], [7.36, 3.638, 21.371], [7.362, 5.535, 22.453], [0.331, 3.591, 21.409], [7.416, 0.846, 17.737], [8.562, 4.045, 18.19], [5.596, 9.643, 22.921], [8.762, 4.702, 16.113], [0.322, 8.811, 20.682], [0.606, 5.733, 18.524], [9.058, 7.857, 20.32], [5.591, 2.65, 21.821], [2.093, 7.974, 24.062], [9.005, 9.67, 19.146], [3.785, 9.007, 20.766], [0.405, 1.037, 21.586], [9.099, 7.067, 22.255], [9.09, 9.638, 22.936], [2.162, 7.902, 20.333], [0.248, 4.857, 16.694], [1.188, 7.247, 13.517], [1.411, 3.379, 11.926], [4.716, 5.555, 13.03], [7.4, 6.005, 16.795], [7.48, 6.92, 13.358], [2.111, 0.262, 16.324], [9.536, 2.074, 13.204], [7.379, 4.548, 14.556], [8.801, 2.683, 15.867], [5.764, 1.881, 15.313], [7.817, 8.492, 17.007], [3.878, 1.221, 17.835], [3.998, 6.2, 17.503], [8.746, 8.813, 14.801], [2.687, 1.471, 12.603]]}, "structure_after_r2SCAN": {"cell_angstrom": [10.5, 10.5, 30.0], "elements": "Si O Si O O O O Si Si Si O Si Si O O O O O Si O O O Si Si O O Si O O Si Si O Si O O O O O Si O O Si O O O O O Si Si O O O O Si Si O O O O O O Si Si O O O O Si O Si O O O Hf Hf O Hf Hf O Hf Hf O O O O O O O O O Hf Hf Hf O O O O O O O Hf Hf Hf Hf O O O O Hf O O O Hf O O Hf O O O O O Hf O O O O O Hf O O O O Hf O Hf Hf Hf Hf O O O O O Hf O Ba O Sr O O Ba Ba O O Ba Sr O Sr O Sr", "tags": "1111100100001101100111010101011000010011100001010010110000011100101110112221112112112111112221111212111212121111121222121121221211121111121112211111111111111111", "positions_angstrom": [[6.295, 7.034, 9.661], [0.622, 10.255, 12.488], [1.705, 4.401, 10.806], [5.42, 9.821, 11.941], [7.356, 0.353, 10.144], [4.228, 0.771, 6.165], [3.615, 0.023, 8.52], [10.293, 6.75, 10.258], [8.544, 1.323, 6.281], [1.654, 8.799, 6.786], [7.317, 7.693, 6.262], [6.32, 3.353, 6.317], [8.565, 5.299, 13.546], [7.663, 3.941, 9.719], [10.498, 6.438, 8.706], [6.464, 6.122, 10.971], [8.788, 6.357, 10.564], [3.289, 8.769, 6.616], [4.272, 9.977, 7.135], [6.618, 8.544, 9.976], [3.994, 7.827, 13.157], [7.939, 9.106, 12.195], [1.027, 1.058, 5.997], [6.21, 3.268, 9.321], [3.034, 5.487, 8.182], [5.694, 2.289, 10.514], [7.544, 6.204, 6.905], [0.303, 8.244, 10.768], [8.376, 9.32, 8.146], [6.115, 2.584, 12.11], [7.753, 5.012, 11.005], [3.107, 3.1, 7.291], [0.102, 6.146, 7.127], [7.594, 2.522, 5.733], [7.888, 10.376, 5.865], [7.179, 1.584, 12.77], [9.104, 5.886, 6.598], [1.35, 9.315, 8.327], [4.902, 9.132, 13.38], [9.822, 0.096, 10.032], [0.829, 5.776, 11.085], [2.081, 4.222, 7.827], [1.308, 1.248, 7.602], [0.946, 4.78, 6.819], [2.177, 1.953, 5.218], [4.171, 10.308, 14.208], [8.712, 1.345, 7.926], [6.821, 9.654, 11.126], [7.343, 9.203, 6.866], [6.665, 4.953, 6.325], [6.647, 4.118, 12.019], [1.139, 9.95, 5.738], [4.809, 2.737, 13.057], [4.02, 5.542, 9.428], [8.544, 0.18, 9.05], [5.803, 9.532, 7.257], [6.145, 2.661, 7.796], [0.892, 7.412, 6.477], [7.179, 6.339, 8.484], [8.956, 4.596, 12.132], [1.472, 3.803, 9.291], [0.466, 9.892, 10.948], [2.012, 0.276, 8.714], [4.918, 3.121, 5.48], [3.24, 5.117, 10.823], [10.025, 1.533, 5.636], [1.772, 0.29, 10.314], [7.802, 8.311, 13.629], [5.145, 4.457, 9.197], [3.613, 2.255, 5.991], [4.681, 7.006, 9.4], [6.303, 8.726, 14.209], [2.631, 9.322, 22.815], [9.637, 7.65, 23.946], [0.898, 5.214, 22.337], [5.945, 4.145, 18.561], [9.625, 2.325, 21.722], [9.456, 1.763, 17.66], [9.646, 4.224, 22.843], [4.375, 2.82, 18.51], [6.014, 7.655, 20.256], [7.888, 6.405, 24.073], [7.98, 5.945, 20.417], [7.816, 0.788, 21.538], [6.135, 1.258, 23.52], [4.35, 6.167, 20.333], [9.793, 6.586, 18.454], [6.053, 9.492, 19.089], [9.949, 5.579, 14.36], [4.425, 3.352, 16.491], [4.378, -0.077, 23.352], [7.879, -0.078, 23.364], [6.134, 7.659, 23.939], [2.943, 1.752, 19.723], [4.402, 3.386, 21.198], [2.065, 2.185, 14.911], [0.643, 0.749, 17.726], [4.39, 8.845, 24.656], [2.566, 9.59, 19.028], [9.638, 1.254, 23.536], [0.752, -0.11, 19.591], [2.546, 3.805, 15.849], [4.337, 0.049, 19.608], [4.398, 5.217, 22.336], [2.403, 6.902, 18.264], [2.637, 1.258, 23.518], [7.83, 8.592, 20.639], [2.626, 6.751, 22.139], [7.629, 5.135, 18.594], [4.369, 0.792, 21.568], [9.548, 1.428, 19.765], [6.467, 6.916, 18.447], [2.654, 2.338, 21.703], [6.148, 4.231, 22.832], [3.093, 5.359, 14.817], [0.877, -0.08, 23.363], [6.128, 6.75, 22.133], [4.387, 6.403, 24.076], [2.706, 4.122, 18.14], [0.883, 8.84, 24.664], [5.963, 1.584, 19.761], [7.729, -0.013, 19.63], [7.877, 8.843, 24.664], [1.007, 5.836, 20.378], [2.647, 4.228, 22.834], [0.888, 6.399, 24.082], [7.896, 3.326, 21.252], [7.903, 5.215, 22.335], [0.871, 3.279, 21.295], [7.922, 0.559, 17.639], [9.109, 3.763, 18.076], [6.136, 9.323, 22.804], [9.271, 4.424, 15.996], [0.847, 8.511, 20.578], [1.117, 5.446, 18.411], [9.57, 7.564, 20.22], [6.133, 2.334, 21.714], [2.634, 7.654, 23.944], [9.516, 9.367, 19.047], [4.301, 8.708, 20.655], [0.937, 0.731, 21.474], [9.64, 6.747, 22.138], [9.631, 9.318, 22.818], [2.68, 7.599, 20.217], [0.746, 4.697, 16.531], [1.436, 7.104, 13.447], [1.495, 3.313, 11.918], [4.862, 5.437, 13.008], [7.904, 5.706, 16.694], [7.688, 6.669, 13.363], [2.552, -0.02, 16.262], [9.707, 2.01, 13.065], [7.841, 4.208, 14.49], [9.343, 2.405, 15.768], [6.113, 1.652, 15.253], [8.265, 8.199, 16.968], [4.409, 0.956, 17.707], [4.548, 5.89, 17.396], [8.921, 8.614, 14.706], [2.872, 1.39, 12.606]]}, "run_times": ["melt and quench of 2 cells with the learned potential PET-MAD, 64 runs (160 atoms): 2,020 to 5,320 s each on 4 vCPUs (AMD EPYC, Intel Xeon).", "r²SCAN relaxation, 127 runs (160 atoms): 115 to 1,219 s each on 16 vCPUs (AMD EPYC, Intel Xeon).", "HSE06 single point, 4 runs (160 atoms): 393 to 486 s each on 16 vCPUs (AMD EPYC)."]}